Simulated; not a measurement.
{"material": "amorphous MgAl₂O₄", "defect": "Cr in place of Mg", "method": "These results are calculated by density functional theory, in the hybrid HSE06 unless a key names another functional. The film is modelled by 6 periodic cells, with no surface, which were chosen from 8 for a low energy and a wide gap. First the learned potential PET-MAD-S 1.6 quenched them from the melt at about 60 K/ps, with springs to keep hot anions from pairing. r²SCAN then aged each by keeping whichever of over 100 local disturbances lowered it, and r²SCAN+rVV10 relaxed it to zero stress. Plain r²SCAN then relaxed its atoms once more. Each site is a random Mg atom of a cell. The film only relaxes about the defect, and isn't melted or annealed with it, so an impurity that was there during growth may be bonded otherwise. Our plane-wave PAW DFT code relaxed each charge at fixed volume and spin, first in r²SCAN (500 eV) from distorted starts and from the neighbouring charges' structures, and then in HSE06 (450 eV) from the best of those, and at some sites also from the bond that two holes make in the cell with nothing added, at the k-point (¼, ¼, ¼), with Γ too for the band edges. Spin–orbit coupling and zero-point motion are left out. Charged cells have Kumagai and Oba's correction, and vertical levels that of Gake et al., both in our own code, with the film's dielectric constants from perturbation theory in r²SCAN, at Γ in one to three of its cells. A carrier that is trapped away from the defect gets a point charge of its own, even in a neutral cell. Where such a neutral has one pair and no spin, the defect's point charge is shifted by the dipole of the ions' moves. With a distant carrier the correction is rough, and can be off by more than the error stated below.", "known_error": "In our tests, mostly on vacancies, H and main-group guests in oxides and nitrides, a site's thermodynamic level in HSE06 moved by 0.05 eV in VASP at the same structures (root mean square), by 0.2 in a cell four times as large, and by 0.2 with 60% more starts, which moved a mean of six sites by 0.1. Most hardly moved, and a few by 1 eV or more. Those starts moved HSE06's vertical levels by 0.4 eV, and formation energies in both HSE06 and r²SCAN by 0.2, apart from two sites in Si₃N₄. Where we compared them, HSE06's gaps of such cells lay from about 1.5 eV under measured ones (SiO₂ and AlN) to about 1 over (Nb₂O₅), so whether a level near an edge is in a real film's gap isn't settled.", "check_against_measurements": "In HSE06, eleven vertical levels in amorphous oxides were 0.9 eV from measured absorption, photoemission and detrapping energies (root mean square), which misses our bar of 0.6, though an absorption also has the attraction that these leave out. The error in a change was 1.2 eV, against 2.1 for predicting none. HSE06's thermodynamic levels in two silicate glasses failed against redox potentials in melts: under 80% of pairs were in order, and changes were worse than predicting none. A melt compensates each charge and these cells don't, and the errors follow the defect's charge, by about 1 eV for each unit.", "definitions": "A level is the Fermi level at which two relaxed charges are equal in energy, whatever barrier lies between them. A vertical level keeps the atoms of its first charge, and has no attraction between electron and hole. Each method's edges are its own highest filled and lowest empty levels of the same cell with nothing added. They can be tail states, and they and the film's own traps can lie on the miscoordinated atoms that a fast quench leaves. U is the level at which a charge gains an electron less that at which it loses one. It is given only at sites where every carrier is on or beside the defect, and the spin on the Cr changes in both steps with no bond between anions made or broken, so its mean needn't be the difference of the mean levels. A carrier counts as spread if under about half of it lies in a sphere of 15 atoms' volume. So small a cell can't hold a shallow, hydrogen-like state. A state with no unpaired electron is spin-restricted. Each method has its own state of each charge, which is the lowest that it found before any correction, except that one with a spread carrier has to be 0.7 eV lower to count, and one with a carrier trapped elsewhere 0.5 eV. Charges that weren't tried can be lower, as the film itself can trap further carriers. A bond is any contact within 0.45 Å of the covalent radii's sum that no third atom bridges at over 80°. But two cations, or two anions, that have two N or O neighbours in common count as bonded only if they share a filled orbital near the gap. Formation energies have the Fermi level at the method's own valence edge, and exchange atoms with bcc Cr and hcp Mg. They leave out what the glass itself gained, where undoing the defect shows a gain. If the Cr held all the change, its formal valence would be the charge plus 2. An atom's spin or share is that in its Voronoi cell. Where a state lists contacts between the film's cations, two that have an N or O neighbour in common appear only if they share a filled orbital near the gap. A real bond can be missing from that list.", "charges_tried": ["+3", "+2", "+1", "0", "−1"], "charges_left_out_as_too_large_for_the_cell": ["+4"], "site": "3 of 6", "place_angstrom": [1.13, 6.76, 5.01], "bonds_of_the_Mg_that_was_there_in_r2scan": "O at 1.95, O at 2.01, O at 2.05, O at 2.19, O at 2.22 Å", "the_host_cells_atoms_by_number_of_bonds_in_r2scan": {"Al": {"4": 21, "5": 7, "6": 2}, "Mg": {"4": 1, "5": 12, "6": 2}, "O": {"2": 1, "3": 33, "4": 24, "5": 2}}, "structure_before_relaxing_made_from_the_r2scan_host": {"lattice_angstrom": [[10.257, -0.256, -0.118], [-0.259, 10.876, 0.151], [-0.118, 0.155, 10.275]], "positions_angstrom": {"Al1": [0.08, 9.85, 8.34], "Al2": [6.68, 8.64, 2.42], "Al3": [3.93, 1.21, 4.32], "Al4": [9.48, 2.02, 6.4], "Al5": [6.28, 7.71, 5.24], "Al6": [9.36, 8.42, 5.81], "Al7": [4.27, 3.64, 5.58], "Al8": [3.64, 8.59, 7.14], "Al9": [1.14, 7.04, 7.9], "Al10": [1.78, 1.08, 2.44], "Al11": [5.8, 4.53, 0.41], "Al12": [5.27, 0.43, 6.73], "Al13": [1.16, 3.9, 8.46], "Al14": [3.77, 10.62, 1.13], "Al15": [3.07, 3.81, 2.87], "Al16": [6.64, 5.72, 3.09], "Al17": [9.56, 0.28, 4.12], "Al18": [2.87, 5.58, 10.23], "Al19": [6.79, 10.56, 4.98], "Al20": [8.69, 4.76, 9.25], "Al21": [5.14, 2.03, 1.68], "Al22": [5.71, 8.4, 9.66], "Al23": [9.44, 7.4, 2.66], "Al24": [7.99, 2.78, 1.18], "Al25": [7.28, 2.84, 4.12], "Al26": [9.57, 4.56, 3.01], "Al27": [2.18, 1.19, 9.65], "Al28": [8.18, 6.97, 7.84], "Al29": [7.14, -0.04, 0.46], "Al30": [7.73, 10.25, 8.13], "Mg31": [1.93, 0.37, 6.34], "Mg32": [3.72, 7.47, 2.18], "Mg33": [9.62, 1.3, 9.29], "Mg34": [0.47, 7.15, 0.47], "Mg35": [3.81, 6.49, 5.07], "Mg36": [9.17, 4.87, 5.99], "Mg37": [2.66, 8.81, 10.04], "Mg38": [5.04, 6.29, 7.92], "Mg39": [1.63, 9.12, 3.28], "Mg40": [6.68, 3.42, 6.85], "Mg41": [9.62, 10.1, 1.17], "Mg42": [0.87, 3.24, 1.13], "Mg43": [4.36, 3.18, 8.61], "Mg44": [1.37, 3.26, 5.03], "O45": [3.25, 1.27, 1.29], "O46": [4.48, 5.37, 9.58], "O47": [2.63, 7.43, 3.85], "O48": [1.04, 8.44, 9.01], "O49": [4.62, 4.54, 7.04], "O50": [3.19, 4.61, 4.5], "O51": [8.31, 3.09, 5.68], "O52": [8.67, 1.04, 7.57], "O53": [1.17, 0.63, 8.26], "O54": [7.57, 4.23, 0.18], "O55": [0.3, 1.49, 5.36], "O56": [2.46, 2.87, 9.02], "O57": [6.73, 2.59, 2.36], "O58": [9.47, 3.14, 2.0], "O59": [7.78, 7.21, 5.97], "O60": [6.44, 10.02, 9.43], "O61": [7.67, 7.18, 2.67], "O62": [0.44, 3.57, 6.93], "O63": [4.27, 2.52, 3.14], "O64": [5.5, 8.2, 1.16], "O65": [8.5, 9.8, 5.03], "O66": [2.54, 6.92, 0.66], "O67": [5.88, 3.38, 5.03], "O68": [8.71, 8.76, 7.62], "O69": [2.98, 9.26, 1.77], "O70": [1.73, 5.55, 8.79], "O71": [5.24, 2.89, 0.17], "O72": [3.17, 2.18, 5.63], "O73": [6.64, 7.19, 8.77], "O74": [5.64, 0.32, 1.32], "O75": [7.9, 4.92, 7.66], "O76": [9.32, 6.39, 9.23], "O77": [0.14, 8.65, 1.71], "O78": [5.43, 0.59, 4.91], "O79": [5.48, 1.95, 7.55], "O80": [5.45, 5.27, 1.91], "O81": [2.43, 11.02, 3.89], "O82": [-0.14, 8.08, 4.34], "O83": [3.36, -0.14, 9.6], "O84": [0.92, 1.26, 0.61], "O85": [2.45, 7.29, 6.71], "O86": [10.0, 3.5, 9.45], "O87": [0.29, 0.18, 2.87], "O88": [7.74, 9.83, 1.75], "O89": [5.58, 6.46, 4.23], "O90": [3.52, 10.31, 6.87], "O91": [0.55, 9.61, 6.58], "O92": [10.09, 6.56, 6.64], "O93": [2.58, 4.32, 1.26], "O94": [8.13, 1.36, 0.19], "O95": [7.96, 1.1, 4.1], "O96": [-0.27, 6.12, 2.09], "O97": [4.14, 8.21, 8.82], "O98": [6.49, 10.28, 6.78], "O99": [9.13, 10.2, 9.5], "O100": [7.89, 4.6, 3.61], "O101": [4.93, 7.65, 6.36], "O102": [0.27, 4.95, 4.59], "O103": [1.63, 2.76, 3.06], "O104": [6.18, 9.08, 4.08], "Cr105": [1.13, 6.76, 5.01]}}, "gap_in_hse06_ev": 5.14, "gap_in_r2scan_ev": 4.09, "levels": [{"charges": "+3/+2", "above_valence_edge_in_hse06_ev": -0.38, "below_conduction_edge_in_hse06_ev": 5.51, "above_valence_edge_in_r2scan_ev": -0.76, "notes_on_hse06": ["Here it lies below the valence edge, so charge +3 is at best metastable."]}, {"charges": "+2/+1", "above_valence_edge_in_hse06_ev": 0.95, "below_conduction_edge_in_hse06_ev": 4.19, "above_valence_edge_in_r2scan_ev": 0.5}, {"charges": "+1/0", "above_valence_edge_in_hse06_ev": 2.77, "below_conduction_edge_in_hse06_ev": 2.36, "above_valence_edge_in_r2scan_ev": 2.24}, {"charges": "0/−1", "above_valence_edge_in_hse06_ev": 5.19, "below_conduction_edge_in_hse06_ev": -0.06, "above_valence_edge_in_r2scan_ev": 4.26, "notes_on_hse06": ["Here it lies above the conduction edge, so charge −1 is at best metastable."]}], "vertical_levels": [{"from_charge": "+3", "to_charge": "+2", "above_valence_edge_in_hse06_ev": 1.01, "below_conduction_edge_in_hse06_ev": 4.12}, {"from_charge": "+2", "to_charge": "+1", "above_valence_edge_in_hse06_ev": 2.53, "below_conduction_edge_in_hse06_ev": 2.61}, {"from_charge": "+1", "to_charge": "+2", "above_valence_edge_in_hse06_ev": -0.68, "below_conduction_edge_in_hse06_ev": 5.81, "notes_on_hse06": ["Here it lies within the valence band."]}, {"from_charge": "+1", "to_charge": "0", "above_valence_edge_in_hse06_ev": 4.52, "below_conduction_edge_in_hse06_ev": 0.62}, {"from_charge": "0", "to_charge": "+1", "above_valence_edge_in_hse06_ev": 0.48, "below_conduction_edge_in_hse06_ev": 4.66}, {"from_charge": "−1", "to_charge": "0", "above_valence_edge_in_hse06_ev": 3.5, "below_conduction_edge_in_hse06_ev": 1.64}], "u_by_charge_in_hse06_ev": {"+2": 1.33, "+1": 1.83, "0": 2.42}, "states_in_hse06": [{"charge": "+3", "unpaired_electrons": 1, "carriers": "on or beside the defect", "formation_energy_in_r2scan_ev": 0.48, "correction_included_in_hse06_ev": 2.0, "bonds_of_the_added_Cr": "O at 1.69, O at 1.70, O at 1.77, O at 1.93, O at 1.95 Å", "atoms_with_most_spin": [{"atom": "Cr105", "spin": 1.08}], "other_minima": [{"uncorrected_energy_over_this_in_hse06_ev": -0.21, "unpaired_electrons": 3, "carriers": "some trapped elsewhere in the film"}], "unpaired_electrons_tried_in_either_method": [1, 3], "starts": {"HSE06": 3, "r²SCAN": 14}, "largest_force_ev_per_angstrom": 0.013, "relaxed_positions_of_atoms_that_moved_over_0.15_angstrom": {"Al4": [9.63, 2.12, 6.38], "Al5": [6.1, 7.73, 5.21], "Al6": [9.28, 8.51, 5.93], "Al7": [4.38, 3.46, 5.67], "Al8": [3.5, 8.52, 7.13], "Al9": [0.83, 6.95, 8.08], "Al21": [5.31, 2.05, 1.71], "Al28": [8.02, 7.02, 7.87], "Mg32": [4.13, 7.25, 1.98], "Mg35": [3.82, 6.11, 5.27], "Mg36": [8.45, 5.2, 5.77], "Mg39": [1.77, 9.15, 3.18], "Mg40": [7.01, 2.93, 6.96], "Mg44": [1.6, 3.08, 5.1], "O47": [2.32, 7.35, 4.24], "O49": [4.32, 4.7, 6.9], "O50": [3.23, 4.41, 4.47], "O51": [8.55, 3.21, 5.54], "O52": [8.56, 1.31, 7.53], "O57": [6.84, 2.73, 2.41], "O59": [7.59, 7.12, 5.99], "O62": [0.71, 3.51, 6.86], "O64": [5.62, 8.25, 1.09], "O67": [6.05, 3.35, 5.19], "O69": [3.23, 9.07, 1.9], "O72": [3.24, 2.03, 5.63], "O76": [9.43, 6.36, 9.02], "O80": [5.53, 5.46, 1.78], "O85": [2.14, 7.22, 6.7], "O89": [5.43, 6.53, 4.09], "O92": [9.99, 6.66, 6.52], "O100": [7.95, 4.83, 3.72], "O101": [4.75, 7.58, 6.33], "O102": [0.42, 5.38, 4.58], "Cr105": [0.99, 6.86, 5.18]}}, {"charge": "+2", "unpaired_electrons": 2, "carriers": "on or beside the defect", "lowest_of_the_charges_tried_at_fermi_levels": "below 0.95 eV", "formation_energy_in_r2scan_ev": -0.28, "correction_included_in_hse06_ev": 0.93, "bonds_of_the_added_Cr": "O at 1.72, O at 1.84, O at 1.86, O at 1.99, O at 2.00 Å", "atoms_with_most_spin": [{"atom": "Cr105", "spin": 1.97}], "other_minima": [{"uncorrected_energy_over_this_in_hse06_ev": 0.75, "unpaired_electrons": 4, "carriers": "some trapped elsewhere in the film"}], "unpaired_electrons_tried_in_either_method": [0, 2, 4], "starts": {"HSE06": 2, "r²SCAN": 12}, "largest_force_ev_per_angstrom": 0.01, "relaxed_positions_of_atoms_that_moved_over_0.15_angstrom": {"Al7": [4.32, 3.49, 5.63], "Al9": [0.87, 6.97, 8.06], "Mg32": [4.07, 7.26, 2.04], "Mg35": [3.85, 6.16, 5.24], "Mg36": [8.69, 5.17, 5.74], "Mg40": [6.92, 3.09, 6.9], "Mg44": [1.49, 3.18, 5.07], "O47": [2.4, 7.27, 4.15], "O49": [4.34, 4.7, 6.89], "O50": [3.2, 4.45, 4.46], "O51": [8.47, 3.18, 5.58], "O52": [8.6, 1.22, 7.55], "O59": [7.64, 7.12, 5.95], "O62": [0.64, 3.51, 6.89], "O69": [3.2, 9.08, 1.91], "O76": [9.45, 6.35, 9.05], "O80": [5.51, 5.43, 1.8], "O83": [3.32, -0.24, 9.71], "O85": [2.2, 7.29, 6.75], "O89": [5.44, 6.55, 4.08], "O100": [7.9, 4.75, 3.69], "O101": [4.79, 7.6, 6.32], "O102": [0.28, 5.26, 4.6], "Cr105": [1.09, 6.82, 5.17]}}, {"charge": "+1", "unpaired_electrons": 3, "carriers": "on or beside the defect", "lowest_of_the_charges_tried_at_fermi_levels": "above 0.95 eV and below 2.77 eV", "formation_energy_in_r2scan_ev": 0.22, "correction_included_in_hse06_ev": 0.3, "bonds_of_the_added_Cr": "O at 1.89, O at 1.94, O at 1.98, O at 1.99, O at 2.07 Å", "atoms_with_most_spin": [{"atom": "Cr105", "spin": 2.81}], "unpaired_electrons_tried_in_either_method": [1, 3], "starts": {"HSE06": 1, "r²SCAN": 12}, "largest_force_ev_per_angstrom": 0.013, "relaxed_positions_of_atoms_that_moved_over_0.15_angstrom": {"Al9": [1.01, 6.99, 7.99], "Mg36": [8.91, 5.06, 5.79], "O76": [9.43, 6.36, 9.09], "O102": [0.28, 5.12, 4.56]}}, {"charge": "0", "unpaired_electrons": 4, "carriers": "on or beside the defect", "lowest_of_the_charges_tried_at_fermi_levels": "above 2.77 eV", "formation_energy_in_r2scan_ev": 2.46, "bonds_of_the_added_Cr": "O at 1.94, O at 1.98, O at 2.07, O at 2.24 Å", "atoms_with_most_spin": [{"atom": "Cr105", "spin": 3.71}], "other_minima": [{"uncorrected_energy_over_this_in_hse06_ev": 0.18, "unpaired_electrons": 4}], "unpaired_electrons_tried_in_either_method": [0, 2, 4], "starts": {"HSE06": 2, "r²SCAN": 13}, "largest_force_ev_per_angstrom": 0.018, "relaxed_positions_of_atoms_that_moved_over_0.15_angstrom": {"Al6": [9.44, 8.28, 5.81], "Al7": [4.23, 3.81, 5.49], "Al8": [3.77, 8.71, 7.22], "Al27": [2.11, 1.19, 9.5], "Mg35": [3.82, 6.69, 5.23], "O45": [3.31, 1.25, 1.49], "O47": [2.8, 7.53, 3.8], "O49": [4.55, 4.69, 6.97], "O50": [3.03, 4.78, 4.4], "O72": [3.17, 2.35, 5.61], "O76": [9.22, 6.39, 9.39], "O81": [2.41, 11.08, 4.06], "O82": [0.01, 7.84, 4.37], "O85": [2.64, 7.39, 6.83], "O92": [10.01, 6.58, 6.83], "O101": [5.05, 7.79, 6.42], "O102": [0.15, 4.76, 4.57], "Cr105": [1.38, 6.29, 4.29]}}, {"charge": "−1", "unpaired_electrons": 5, "carriers": "on or beside the defect", "formation_energy_in_r2scan_ev": 6.73, "correction_included_in_hse06_ev": 0.12, "bonds_of_the_added_Cr": "O at 1.97, O at 2.03, O at 2.28, O at 2.49 Å", "atoms_with_most_spin": [{"atom": "Cr105", "spin": 4.19}, {"atom": "Al15", "spin": 0.14, "from_the_added_atom_angstrom": 3.0, "bonds": "O at 1.80, O at 1.81, O at 1.82, O at 1.86 Å"}, {"atom": "O50", "spin": 0.12, "from_the_added_atom_angstrom": 2.6, "bonds": "Al at 1.78, Al at 1.86, Mg at 2.15, Mg at 2.29 Å"}], "unpaired_electrons_tried_in_either_method": [1, 3, 5], "starts": {"HSE06": 1, "r²SCAN": 13}, "largest_force_ev_per_angstrom": 0.017, "relaxed_positions_of_atoms_that_moved_over_0.15_angstrom": {"Al26": [9.44, 4.48, 2.96], "Mg35": [3.73, 6.58, 5.18], "O47": [2.84, 7.57, 3.77], "O76": [9.23, 6.39, 9.36], "O85": [2.6, 7.35, 6.83], "O92": [9.98, 6.61, 6.82], "O102": [0.14, 4.77, 4.53], "Cr105": [1.37, 6.27, 3.94]}}]}